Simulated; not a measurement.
{"formula": "Ca6SnGe2", "space_group": "Immm", "property": "magnetic ground state among collinear orders", "method": {"name": "r²SCAN", "program": "dft", "known_error": "On metals with no moment on V to Ni or in an f shell in our tests, it told rightly whether a magnet has a net moment or is an antiferromagnet in 4 of 7, gave moments to 7 of 18 that have no magnetic order, and made weak magnets' moments several times too large. Its competing phases and elements may have used any of our builds. Put on one zero, their energies agreed within 0.13 meV per atom in nine of ten, but about one magnetic run in fifty ended in another state."}, "notes": ["The moments are spins alone, and a site's is that within a sphere whose radius is about 0.4 of its atom's shortest bond.", "A label such as Ca1 counts that element's sites, in the structure's order.", "The values with spin–orbit coupling rest on a further run, with no atom moved and the spins started along c. All the others leave it out."], "caution": "Some of these results are doubtful; see the notes after them.", "structure": {"cell": {"a": 9.78, "b": 10.096, "c": 10.855}, "sites": [["Ca", "8l", 0, 0.1997, 0.2433], ["Ca", "8m", 0.3121, 0, 0.3335], ["Ca", "8n", 0.2797, 0.1798, 0], ["Sn", "2a", 0, 0, 0], ["Sn", "2c", 0.5, 0.5, 0], ["Ge", "4g", 0, 0.3348, 0], ["Ge", "4j", 0.5, 0, 0.1186]], "relaxed_in": "r²SCAN", "starting_structure": "a calculated one from the Alexandria database"}, "values": {"magnetic_order": "ferromagnetic", "kind_of_order_is_decided_in_this_method": false, "net_moment_μB_per_formula_unit": 1.84, "magnetisation_T": 0.08, "site_moments_μB": {"Ca1": 0.08, "Ca2": 0.07, "Ca3": 0.07, "Sn1": 0.04, "Sn2": 0.03, "Ge1": 0.04, "Ge2": 0.03}, "spin_polarisation_at_fermi_level_percent": -56, "with_spin_orbit": {"net_spin_moment_μB_per_formula_unit": 1.77}, "without_it_on_the_same_k_points": {"net_spin_moment_μB_per_formula_unit": 1.77}, "list_of_orders": [{"order": "parallel spins", "energy_meV_per_magnetic_atom": -0.3}, {"order": "no moments", "energy_meV_per_magnetic_atom": 41}]}, "ground_state": {"method": "r²SCAN", "program": "dft", "energy_above_hull_meV_per_atom": 93}, "notes_on_the_results": {"notes": ["By their coarse meshes of k-points, the list's energies can be several meV off.", "The polarisation is averaged over about 0.1 eV, and is negative since it favours the minority spin.", "The magnetic order is undecided, since a rougher run with opposed spins, which are slight within the atomic spheres, ended near or below parallel spins and wasn't followed up. The values are for the lowest of the other states. DFT often gives a metal weak moments that the real one lacks, so this one's may not be real.", "No state is clearly lower than this one, of those found from eight collinear starts. The list's distances and energies, per Ca, are from rougher runs with fewer k-points, on the structure relaxed from parallel spins. With the two compared states relaxed and with the full k-points, the best other state lies 34 meV per Ca higher. Most of the moment lies outside the spheres of the atoms that count as magnetic, so these energies aren't couplings between those atoms' spins. One rougher run, whose opposed spins are slight within the atomic spheres, ended 0.3 meV per Ca above parallel spins, and isn't counted among the other states. So parallel spins may lead by less or not at all."]}}